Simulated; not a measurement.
{"formula": "CsRb2BO3", "space_group": "Pmmn", "property": "electric field gradients and quadrupole couplings", "method": {"name": "r²SCAN", "program": "dft", "known_error": "In our tests on 74 crystals, 83 quadrupole couplings of various elements lay typically 10% from the measured ones, and within 25% four times in five, though small ones can be far off."}, "notes": ["The gradients are for atoms at rest. Vzz is the tensor's principal value of largest size. A coupling is the size of eQVzz/h, for the isotope's tabulated quadrupole moment Q (Stone, IAEA, INDC(NDS)-0833, 2021). A site's number counts its element's sites in the structure's order.", "The remaining notes are on the crystal's structure and ground state.", "The gap in r²SCAN is typically 20 to 30% too narrow, by our tests."], "values": {"sites": {"Cs": {"Vzz_1e21_V_per_m2": -16.1, "asymmetry": 0.19, "isotope": "133Cs", "quadrupole_coupling_size_MHz": 1.33, "highest_NQR_line_MHz": 0.285}, "Rb": {"Vzz_1e21_V_per_m2": -5.94, "asymmetry": 0.32, "isotope": "87Rb", "quadrupole_coupling_size_MHz": 19.2, "highest_NQR_line_MHz": 9.74}, "B": {"Vzz_1e21_V_per_m2": 2.61, "asymmetry": 0.07, "Vzz_axis": "along b", "isotope": "11B", "quadrupole_coupling_size_MHz": 2.57, "highest_NQR_line_MHz": 1.28}, "O1": {"Vzz_1e21_V_per_m2": -6.07, "asymmetry": 0.47, "isotope": "17O", "quadrupole_coupling_size_MHz": 3.76, "highest_NQR_line_MHz": 1.08}, "O2": {"Vzz_1e21_V_per_m2": -6.18, "asymmetry": 0.54, "isotope": "17O", "quadrupole_coupling_size_MHz": 3.82, "highest_NQR_line_MHz": 1.09}}}, "structure": {"origin_choice": 2, "cell": {"a": 6.247, "b": 7.112, "c": 6.432}, "sites": [["Cs", "2a", 0.25, 0.25, 0.0786], ["Rb", "4e", 0.25, 0.5186, 0.6233], ["B", "2b", 0.25, 0.75, 0.1825], ["O", "2b", 0.25, 0.75, 0.9668], ["O", "4f", 0.5575, 0.25, 0.7064]], "relaxed_in": "r²SCAN", "starting_structure": "a calculated one, made by putting other elements into a structure from the Materials Project or the Crystallography Open Database and relaxing it with the learned potential PET-OMat"}, "ground_state": {"method": "r²SCAN", "program": "dft", "energy_above_hull_meV_per_atom": 18, "magnetic_order": "none"}, "notes_on_the_results": {"notes": ["By Löwdin's projections, B's p orbital along the axis of Vzz holds 0.61 electrons, and the two across it 0.65 each on average. These counts move charge from anions to cations, so they compare only between sites with like neighbours, and to about 0.03 electron. In our tests an imbalance of under 0.2 electron followed the gradient poorly."]}, "run_times": {"this_property": ["r²SCAN single point with electric field gradients (14 atoms, 150 k-points): 15 s on 4 vCPUs (Intel Xeon).", "r²SCAN single point (14 atoms, 150 k-points): 21 s on 4 vCPUs (Intel Xeon).", "Together these used 2.4 vCPU-minutes."]}}